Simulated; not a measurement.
{"material": "P6₃/mmc Cr₂AlC(0001) on Fm-3m YH₂(111)", "family": "joints between two conductors", "design": {"substrate": "YH2", "film": "Cr2AlC", "fit": 1}, "method": "One abrupt interface between two stoichiometric slabs in vacuum, at 0 K, with the film strained to the substrate. Indices are on the axes of each space group's standard setting. Each crystal was relaxed beforehand in r²SCAN+rVV10 in VASP. The learned potential PET-MAD ranked its faces and endings, and with D3 chose the arrangement, and but for magnetic metals and some other magnets set the film's thinning and inner displacements and each slab's far face, which DFT holds as they are. r²SCAN+rVV10 in our DFT code (PAW, 480 eV, dipole correction) relaxed up to 6 Å on each side of the interface, and the same atoms of each slab alone, for up to three pairs of endings. The values are those of the pair with the highest work of separation less the cost of its two cuts, which is the potential's less what the bare slabs gain in DFT.", "check_against_measurements": {"summary": "The works were compared with published values for 30 pairs. The 6 pairs of solid elements, whose values rest on estimated surface energies, were 0.27 J/m² off (root mean square), but the 24 of a metal on a carbide, nitride or boride, mostly measured as liquid drops and then raised by 28% (the median by which the solid metals' calculated surface energies exceed their liquids' measured surface tensions), were 1.3 J/m² too high on average, and their differences hardly beat predicting none (1.15 against 1.26 J/m²). The work functions of 41 faces, nearly all of elements, were 0.31 eV off, and 0.11 eV too low on average. Works between other compounds, and the distance, are unchecked. About a fifth of the library was added after this comparison: most of its magnets, ordered alloys and semimetals, every crystal of over 24 atoms, and those with Pr, Nd or a noble gas.", "properties": {"work of separation": {"bar": "missed, with an error in a change of 1.18 J/m², against a bar of 0.45 and 1.44 for predicting no change", "least_change_taken_as_resolved": "1.45 J/m²"}, "contact potential": {"bar": "missed, with an error in a change of 0.41 eV, against a bar of 0.30 and 0.82 for predicting no change", "least_change_taken_as_resolved": "0.45 eV"}}}, "warnings": ["Cr₂AlC is taken to have no magnetic order, and so has no spin here, whether or not r²SCAN would give it a moment.", "Nothing tests how far the two crystals would react in time, or whether this interface could be grown. Other faces, endings or oxygen contents can give very different values."], "caution": "Some of these results are doubtful; see the notes after them.", "substrate": {"formula": "YH2", "space_group": "Fm-3m", "lattice_lengths_A": [5.192, 5.192, 5.192], "face": "(111)", "cells_in_the_ending": 1, "outer_planes_before_relaxing": "H, Y at 0.7 Å, H at 1.5 Å, H at 3.0 Å", "on_the_relaxed_bare_face": "each element's outermost atom lies at a depth of 0.0 Å for H and 0.9 Å for Y", "bare_work_function_eV": 2.91}, "film": {"formula": "Cr2AlC", "space_group": "P6_3/mmc", "lattice_lengths_A": [2.824, 2.824, 12.603], "face": "(0001)", "cells_in_the_ending": 1, "outer_planes_before_relaxing": "Cr, C at 1.1 Å, Cr at 2.1 Å", "on_the_relaxed_bare_face": "each element's outermost atom lies at a depth of 0.0 Å for Cr, 1.0 Å for C and 4.2 Å for Al", "note": "The lattice lengths are the unstrained crystal's, and the bare levels the strained film's.", "bare_work_function_eV": 4.74}, "fit": "12 cells of Cr₂AlC(0001) on 7 of YH₂(111), with [1-100] along [2-31], in 81.7 Å² and 180 atoms; the film is strained by −0.7% and −0.7% in the plane and +0.3% along its normal", "values": {"work_of_separation_J_per_m2": 2.84, "shortest_distance_across_A": 1.72, "contact_potential_eV": 1.83}, "standard_errors": {}, "definitions": {"work_of_separation_J_per_m2": "The energy to part the interface into two relaxed slabs, with the film still strained.", "shortest_distance_across_A": "The shortest distance between an atom of the substrate and one of the film.", "contact_potential_eV": "The film's work function less the substrate's, on the bare faces that join."}, "search": ["the learned potential PET-MAD, with D3's dispersion, relaxed 32 placings of 2 pairs of endings, and has a work of separation of 2.70 J/m² for this one", "YH₂ ends, before relaxing and in one cell of its face, in H, Y at 0.7 Å, H at 1.5 Å, H at 3.0 Å", "Cr₂AlC ends, before relaxing and in one cell of its face, in Cr, C at 1.1 Å, Cr at 2.1 Å"], "other_endings": ["in the same DFT with Cr₂AlC ending in Al, Cr at 2.1 Å, which ranks 1.02 J/m² behind: contact potential +1.57 eV and work of separation 1.75 J/m², with a bare work function of 4.48 eV for Cr₂AlC and Al–H nearest across (its joined cell's furthest atom, of H, moved 0.88 Å)"], "bonding": "shortest distance across 1.72 Å (Cr–H, the film's atom first); contacts within 1.17 times their covalent radii and 0.7 Å of both atoms' shortest: Cr–H 7.3 per nm² at 1.72–1.73 Å, Cr–Y 11.0 per nm² at 2.79–3.50 Å", "structure": {"cell_A": [[-1.836, 9.538, 0.0], [-7.342, -6.358, 0.0], [0.0, 0.0, 38.4]], "symbols": "H Y H H Y H H Y H H Y H H Y H H Y H H Y H H Y H H Y H H Y H H Y H H Y H H Y H H Y H H Y H H Y H H Y H H Y H H Y H H Y H H Y H H Y H H Y H H Y H H Y H H Y H H Y H H Y H Al Cr C Cr Al Cr C Cr Al Cr C Cr Al Cr C Cr Al Cr C Cr Al Cr C Cr Al Cr C Cr Al Cr C Cr Al Cr C Cr Al Cr C Cr Al Cr C Cr Al Cr C Cr Al Cr C Cr Al Cr C Cr Al Cr C Cr Al Cr C Cr Al Cr C Cr Al Cr C Cr Al Cr C Cr Al Cr C Cr Al Cr C Cr Al Cr C Cr Al Cr C Cr Al Cr C Cr", "substrate_atoms": 84, "positions_from_the_learned_potential_A": [[-5.51, -1.06, 7.6], [-5.52, -3.18, 8.52], [-3.69, -2.12, 9.21], [-5.52, -3.18, 10.72], [-3.68, -2.12, 11.49], [-5.51, -1.06, 12.24], [-3.67, -2.12, 13.74], [-5.51, -1.06, 14.46], [-5.49, -3.18, 15.23], [-5.5, -1.01, 16.65], [-5.49, -3.09, 17.52], [-3.88, -1.85, 18.42], [-7.35, 2.12, 7.6], [-7.35, -0.0, 8.52], [-5.52, 1.06, 9.21], [-7.35, -0.0, 10.72], [-5.52, 1.06, 11.49], [-7.35, 2.12, 12.24], [-5.51, 1.07, 13.74], [-7.34, 2.13, 14.49], [-7.35, 0.01, 15.18], [-7.36, 2.17, 16.71], [-7.37, -0.0, 17.41], [-5.67, 1.03, 18.3], [-3.68, 2.12, 7.6], [-3.68, -0.0, 8.52], [-1.85, 1.06, 9.21], [-3.68, -0.0, 10.72], [-1.84, 1.06, 11.49], [-3.68, 2.12, 12.24], [-1.84, 1.06, 13.75], [-3.69, 2.13, 14.49], [-3.69, 0.01, 15.2], [-3.77, 2.21, 16.71], [-3.66, 0.08, 17.47], [-1.83, 1.03, 16.55], [-5.51, 5.3, 7.6], [-5.52, 3.17, 8.52], [-3.69, 4.24, 9.21], [-5.52, 3.18, 10.72], [-3.68, 4.24, 11.49], [-5.51, 5.3, 12.24], [-3.68, 4.24, 13.75], [-5.5, 5.29, 14.5], [-5.51, 3.2, 15.28], [-5.5, 5.29, 16.76], [-5.53, 3.17, 17.63], [-3.35, 4.19, 18.41], [-7.35, -4.24, 7.6], [-0.01, -0.0, 8.52], [-7.36, 4.24, 9.21], [-0.01, -0.0, 10.72], [-7.35, 4.24, 11.49], [-7.35, -4.24, 12.24], [-7.34, 4.25, 13.75], [-7.33, -4.25, 14.48], [-1.83, 9.52, 15.22], [-7.2, -4.24, 16.7], [-0.1, -0.04, 17.5], [-7.53, 4.28, 18.8], [-1.84, 5.3, 7.6], [-1.84, 3.17, 8.52], [-7.36, -2.12, 9.21], [-1.84, 3.18, 10.72], [-7.35, -2.12, 11.49], [-1.84, 5.3, 12.24], [-7.34, -2.13, 13.74], [-1.84, 5.29, 14.47], [-1.82, 3.18, 15.21], [-1.84, 5.24, 16.66], [-1.76, 3.07, 17.48], [-7.3, -2.05, 18.23], [-1.84, -1.06, 7.6], [-3.68, 6.35, 8.52], [-1.85, 7.41, 9.21], [-3.68, 6.36, 10.72], [-1.84, 7.42, 11.49], [-1.84, -1.06, 12.24], [-1.84, 7.42, 13.74], [-1.84, -1.08, 14.48], [-3.68, 6.34, 15.24], [-1.88, -1.17, 16.71], [-3.62, 6.33, 17.55], [-1.79, 7.25, 18.3], [-5.61, -2.32, 30.8], [-4.38, -1.27, 28.62], [-5.91, -0.74, 27.56], [-5.61, -2.33, 26.47], [-4.39, -1.28, 24.36], [-5.66, -2.29, 22.2], [-5.91, -0.75, 20.96], [-4.3, -1.37, 20.02], [-1.93, 0.85, 30.8], [-0.71, 1.91, 28.62], [-2.24, 2.44, 27.56], [-1.93, 0.85, 26.47], [-0.74, 1.94, 24.36], [-1.94, 0.86, 22.25], [-2.23, 2.48, 21.16], [-0.72, 1.88, 20.11], [-2.85, -1.79, 30.8], [-1.63, -0.74, 28.62], [-3.16, -0.21, 27.56], [-2.85, -1.8, 26.47], [-1.62, -0.73, 24.36], [-2.85, -1.77, 22.28], [-3.17, -0.19, 21.14], [-1.66, -0.72, 20.1], [-5.61, 5.09, 30.8], [-4.38, 6.15, 28.62], [-4.08, -2.86, 27.56], [-5.61, 5.09, 26.47], [-4.36, 6.17, 24.38], [-5.62, 5.13, 22.41], [-4.11, -2.85, 21.26], [-4.46, 6.08, 20.24], [-6.52, -4.97, 30.8], [-5.3, -3.92, 28.62], [-6.83, -3.39, 27.56], [-6.52, -4.98, 26.47], [-5.34, -3.89, 24.39], [-6.58, -4.95, 22.31], [-6.84, -3.4, 21.12], [-5.25, -4.06, 20.18], [-1.93, 8.27, 30.8], [-8.05, 2.97, 28.62], [-0.41, 0.32, 27.56], [-1.93, 8.27, 26.47], [-8.07, 2.97, 24.37], [-1.91, 8.27, 22.22], [-0.4, 0.31, 21.16], [-7.96, 3.08, 20.12], [-2.85, 5.62, 30.8], [-1.63, 6.68, 28.62], [-3.16, 7.21, 27.56], [-2.85, 5.62, 26.47], [-1.6, 6.69, 24.35], [-2.77, 5.65, 22.24], [-3.18, 7.22, 21.16], [-1.69, 6.8, 19.97], [-6.52, 2.44, 30.8], [-5.3, 3.5, 28.62], [-6.83, 4.03, 27.56], [-6.52, 2.44, 26.47], [-5.3, 3.48, 24.39], [-6.55, 2.36, 22.31], [-6.84, 4.01, 21.4], [-5.3, 3.55, 20.36], [-7.44, -0.2, 30.8], [-6.22, 0.85, 28.62], [-7.75, 1.38, 27.56], [-7.44, -0.21, 26.47], [-6.22, 0.82, 24.36], [-7.43, -0.22, 22.09], [-7.73, 1.39, 21.05], [-6.1, 0.95, 19.99], [-1.02, 3.5, 30.8], [-7.14, -1.8, 28.62], [-1.32, 5.09, 27.56], [-1.02, 3.5, 26.47], [-7.15, -1.78, 24.34], [-1.03, 3.57, 22.18], [-1.35, 5.12, 20.97], [-7.16, -1.87, 19.94], [-3.77, 2.97, 30.8], [-2.55, 4.03, 28.62], [-4.08, 4.56, 27.56], [-3.77, 2.97, 26.47], [-2.53, 4.05, 24.37], [-3.72, 2.95, 22.34], [-4.07, 4.58, 21.36], [-2.73, 4.07, 20.04], [-4.69, 0.32, 30.8], [-3.46, 1.38, 28.62], [-5.0, 1.91, 27.56], [-4.69, 0.32, 26.47], [-3.47, 1.36, 24.37], [-4.72, 0.26, 22.21], [-4.98, 1.9, 21.26], [-3.46, 1.46, 20.13]], "relaxed_positions_A": [[-5.51, -1.06, 7.6], [-5.52, -3.18, 8.52], [-3.69, -2.12, 9.21], [-5.52, -3.18, 10.72], [-3.68, -2.12, 11.49], [-5.51, -1.06, 12.24], [-3.67, -2.13, 13.73], [-5.5, -1.07, 14.47], [-5.49, -3.19, 15.24], [-5.49, -1.04, 16.68], [-5.52, -3.12, 17.51], [-3.93, -1.83, 18.43], [-7.35, 2.12, 7.6], [-7.35, -0.0, 8.52], [-5.52, 1.06, 9.21], [-7.35, -0.0, 10.72], [-5.52, 1.06, 11.49], [-7.35, 2.12, 12.24], [-5.52, 1.06, 13.73], [-7.36, 2.12, 14.48], [-7.35, -0.01, 15.17], [-7.38, 2.11, 16.7], [-7.37, -0.03, 17.38], [-5.69, 1.02, 18.29], [-3.68, 2.12, 7.6], [-3.68, -0.0, 8.52], [-1.85, 1.06, 9.21], [-3.68, -0.0, 10.72], [-1.84, 1.06, 11.49], [-3.68, 2.12, 12.24], [-1.84, 1.05, 13.74], [-3.71, 2.13, 14.46], [-3.69, -0.0, 15.21], [-3.75, 2.21, 16.75], [-3.65, 0.07, 17.47], [-1.85, 1.04, 16.55], [-5.51, 5.3, 7.6], [-5.52, 3.17, 8.52], [-3.69, 4.24, 9.21], [-5.52, 3.18, 10.72], [-3.68, 4.24, 11.49], [-5.51, 5.3, 12.24], [-3.68, 4.23, 13.74], [-5.51, 5.28, 14.49], [-5.53, 3.18, 15.27], [-5.52, 5.26, 16.78], [-5.55, 3.13, 17.58], [-3.29, 4.22, 18.45], [-7.35, -4.24, 7.6], [-0.01, -0.0, 8.52], [-7.36, 4.24, 9.21], [-0.01, -0.0, 10.72], [-7.35, 4.24, 11.49], [-7.35, -4.24, 12.24], [-7.35, 4.24, 13.73], [-7.31, -4.24, 14.47], [-1.85, 9.52, 15.21], [-7.2, -4.27, 16.73], [-0.12, -0.07, 17.47], [-7.54, 3.82, 18.53], [-1.84, 5.3, 7.6], [-1.84, 3.17, 8.52], [-7.36, -2.12, 9.21], [-1.84, 3.18, 10.72], [-7.35, -2.12, 11.49], [-1.84, 5.3, 12.24], [-7.34, -2.12, 13.72], [-1.84, 5.27, 14.47], [-1.84, 3.17, 15.2], [-1.86, 5.23, 16.69], [-1.76, 3.09, 17.45], [-7.28, -2.04, 18.24], [-1.84, -1.06, 7.6], [-3.68, 6.35, 8.52], [-1.85, 7.41, 9.21], [-3.68, 6.36, 10.72], [-1.84, 7.42, 11.49], [-1.84, -1.06, 12.24], [-1.84, 7.41, 13.72], [-1.85, -1.12, 14.47], [-3.69, 6.31, 15.26], [-1.92, -1.2, 16.73], [-3.66, 6.33, 17.55], [-1.8, 7.21, 18.29], [-5.57, -2.26, 30.72], [-4.35, -1.2, 28.54], [-5.88, -0.67, 27.47], [-5.57, -2.26, 26.39], [-4.36, -1.21, 24.3], [-5.64, -2.22, 22.19], [-5.87, -0.68, 20.97], [-4.3, -1.3, 20.04], [-1.9, 0.92, 30.72], [-0.68, 1.98, 28.54], [-2.21, 2.51, 27.47], [-1.9, 0.91, 26.39], [-0.71, 2.0, 24.3], [-1.9, 0.92, 22.21], [-2.19, 2.53, 21.11], [-0.68, 1.93, 20.06], [-2.82, -1.73, 30.72], [-1.6, -0.67, 28.54], [-3.13, -0.14, 27.47], [-2.82, -1.73, 26.39], [-1.57, -0.66, 24.29], [-2.82, -1.7, 22.25], [-3.14, -0.13, 21.1], [-1.63, -0.66, 20.08], [-5.57, 5.16, 30.72], [-4.35, 6.21, 28.54], [-4.04, -2.79, 27.47], [-5.57, 5.15, 26.39], [-4.31, 6.24, 24.33], [-5.58, 5.17, 22.38], [-4.07, -2.77, 21.27], [-4.45, 6.14, 20.26], [-6.49, -4.91, 30.72], [-5.27, -3.85, 28.54], [-6.8, -3.32, 27.47], [-6.49, -4.91, 26.39], [-5.31, -3.83, 24.33], [-6.53, -4.91, 22.25], [-6.8, -3.34, 21.07], [-5.17, -3.93, 20.23], [-1.9, 8.34, 30.72], [-8.02, 3.04, 28.54], [-0.37, 0.39, 27.47], [-1.9, 8.33, 26.39], [-8.02, 3.03, 24.3], [-1.87, 8.32, 22.16], [-0.36, 0.37, 21.11], [-7.94, 3.14, 20.07], [-2.82, 5.69, 30.72], [-1.6, 6.74, 28.54], [-3.13, 7.27, 27.47], [-2.82, 5.68, 26.39], [-1.56, 6.76, 24.29], [-2.74, 5.73, 22.22], [-3.14, 7.28, 21.1], [-1.64, 6.8, 19.96], [-6.49, 2.51, 30.72], [-5.27, 3.56, 28.54], [-6.8, 4.09, 27.47], [-6.49, 2.5, 26.39], [-5.27, 3.53, 24.33], [-6.5, 2.42, 22.23], [-6.8, 4.06, 21.32], [-5.25, 3.68, 20.29], [-7.41, -0.14, 30.72], [-6.18, 0.92, 28.54], [-7.71, 1.45, 27.47], [-7.41, -0.15, 26.39], [-6.19, 0.88, 24.29], [-7.41, -0.15, 22.07], [-7.7, 1.46, 20.99], [-6.11, 0.96, 19.96], [-0.98, 3.57, 30.72], [-7.1, -1.73, 28.54], [-1.29, 5.15, 27.47], [-0.98, 3.56, 26.39], [-7.12, -1.72, 24.29], [-0.97, 3.6, 22.14], [-1.3, 5.17, 20.97], [-7.11, -1.79, 19.93], [-3.74, 3.04, 30.72], [-2.51, 4.09, 28.54], [-4.04, 4.62, 27.47], [-3.74, 3.03, 26.39], [-2.5, 4.11, 24.31], [-3.7, 3.01, 22.27], [-4.0, 4.64, 21.33], [-2.64, 4.12, 20.05], [-4.65, 0.39, 30.72], [-3.43, 1.45, 28.54], [-4.96, 1.98, 27.47], [-4.65, 0.38, 26.39], [-3.44, 1.41, 24.3], [-4.68, 0.37, 22.16], [-4.94, 1.98, 21.14], [-3.41, 1.5, 20.09]], "largest_force_eV_per_A": 0.07}, "notes_on_the_results": {"warnings": ["The joined cell has rearranged, moving an atom of H in YH₂ by 1.7 Å, and another search could end elsewhere."]}, "run_times": ["structure search with the learned potential PET-MAD and D3 (180 atoms): 234 s on 16 vCPUs (AMD EPYC).", "r²SCAN+rVV10 relaxation of a slab in our DFT code, 5 runs (84 to 180 atoms): 41 to 537 s each on 16 vCPUs (AMD EPYC, Intel Xeon).", "r²SCAN+rVV10 single point of a slab in our DFT code, 5 runs (84 to 180 atoms): 32 to 353 s each on 16 vCPUs (AMD EPYC, Intel Xeon)."]}